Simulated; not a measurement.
{"formula": "Sc5In2Si2", "space_group": "Cmce", "property": "plasma frequency and Fermi velocity", "method": {"name": "r²SCAN", "program": "The DFT code and BoltzTraP2 26.3.1", "known_error": "In our tests on 28 metals, its plasma frequencies missed the measured ones by 13% in the median and were mostly too high, most of all in the magnets Fe and FeSn, at 1.7 and 2.6 times the measured."}, "notes": ["BoltzTraP2 interpolated the bands from 1679 irreducible k-points. The sums over the Fermi surface are at 300 K, without spin–orbit coupling. The plasma frequency is Drude's, unscreened. All electrons are taken to have one mean free path λ, which isn't calculated. Correlations that make electrons heavier are left out."], "structure": {"cell": {"a": 14.938, "b": 7.181, "c": 7.144}, "sites": [["Sc", "4a", 0, 0, 0], ["Sc", "16g", 0.1215, 0.1808, 0.3213], ["In", "8d", 0.2223, 0, 0], ["Si", "8f", 0, 0.1225, 0.6238]], "relaxed_in": "r²SCAN", "starting_structure": "a calculated one from the Alexandria database"}, "values": {"plasma_frequency_eV": 2.37, "rms_fermi_velocity_1e5_m_per_s": 2.28, "resistivity_times_mean_free_path_1e-16_ohm_m2": 22.9, "lowest_plasma_frequency_eV": 1.47, "highest_plasma_frequency_eV": 2.83, "resistivity_times_mean_free_path_along_best_axis_1e-16_ohm_m2": 18.5, "resistivity_times_mean_free_path_along_worst_axis_1e-16_ohm_m2": 43.3}, "ground_state": {"method": "r²SCAN", "program": "dft", "energy_above_hull_meV_per_atom": 53, "magnetic_order": "none"}, "notes_on_the_results": {"notes": ["The plasma frequency is 2.83 eV along b, 2.59 along c and 1.47 along a, with a root mean square of 2.37. On their own k-mesh, these sums have 0.88 states per eV and atom at the Fermi level.", "The resistivity times λ is 18.5 × 10⁻¹⁶ Ω m² along b, 18.5 along c and 43.3 along a, with a harmonic mean of 22.9."]}, "run_times": {"this_property": ["r²SCAN single point with band energies, 10 runs (18 atoms, 128 k-points): from 14 s (bands at 42 k-points) to 78 s (bands at 682 k-points) on 16 vCPUs (AMD EPYC), summing to 6.8 min.", "BoltzTraP2, band interpolation and Boltzmann transport, 5 runs (18 atoms): from 3 s (11 bands, 42 irreducible k-points) to 20 s (12 bands, 1,679 irreducible k-points) on 4 vCPUs (AMD EPYC), summing to 34 s.", "Together these used 1.9 vCPU-hours."]}}